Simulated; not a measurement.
{"formula": "SrCaMo2O8", "space_group": "I-4m2", "property": "second-order optical susceptibility", "method": {"name": "r²SCAN perturbation theory to third order, for the electrons at low frequency with the ions held", "program": "The DFT code, with our own scripts for the figures over directions", "known_error": "In our tests on 17 crystals with gaps over 1.5 eV in r²SCAN, a main entry was typically 15% from the one measured with infrared light and at worst 3 times it, in NaNO₂, and small entries were far rougher."}, "notes": ["The response has local fields but no excitons, and keeps r²SCAN's own gap, which is about 4.3 eV on its k-mesh, though a mesh can miss the band edges.", "d is half of χ⁽²⁾, in Voigt's notation with x, y and z along a, b and c. Symmetry, and Kleinman's at low frequency, gives the entries that aren't listed, and all change sign in the inverted crystal.", "A powder's d is Kurtz and Perry's root mean square over orientations, which ignores phase matching. The largest d is a size, without its sign.", "Miller's ratio is the powder's d over the cube of the mean linear susceptibility.", "The remaining notes are on the crystal's structure and ground state.", "In a wide-gap oxide of Ti, V, Nb, Ta, Mo or W, the gap in r²SCAN is typically 0 to 15% below the measured edge of absorption, by our tests."], "structure": {"cell": {"a": 7.53, "c": 6.707}, "sites": [["Sr", "2a", 0, 0, 0], ["Ca", "2c", 0, 0.5, 0.25], ["Mo", "2b", 0, 0, 0.5], ["Mo", "2d", 0, 0.5, 0.75], ["O", "8i", 0.187, 0, 0.6598], ["O", "8i", 0.3184, 0, 0.084]], "relaxed_in": "r²SCAN", "starting_structure": "a calculated one from the Alexandria database"}, "values": {"powder_d_pm_per_V": 0.21, "largest_d_with_pump_and_harmonic_polarised_alike_pm_per_V": 0.28, "light_polarised_for_that_d": "at θ = 55° from z and φ = 0° from x", "d_pm_per_V": {"d31": -0.24}, "refractive_indices_for_light_polarised": {"across c": 1.734, "along c": 1.824}, "miller_ratio_pm_per_V": 0.022}, "ground_state": {"method": "r²SCAN", "program": "dft", "energy_above_hull_meV_per_atom": 51, "magnetic_order": "none"}, "run_times": {"this_property": ["r²SCAN DFPT Raman tensors and χ⁽²⁾ with their ground state (12 atoms, 3×3×3 k-mesh, further k-points of its own for the field's response): 18 s on 16 vCPUs (AMD EPYC)."]}}